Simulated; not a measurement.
{"material": "monolayer HfSe₂ on Ag(110)", "family": "contacts to monolayer semiconductors", "design": {"channel": "HfSe2", "contact": "Ag", "face": "(110)"}, "system": "monolayer HfSe₂ on Ag(110)", "channel": "HfSe₂", "contact": "Ag", "contact_structure": "fcc", "contact_face": "(110)", "method": "One unstrained sheet on a slab of the contact, relaxed in r²SCAN+rVV10 by our DFT code, with 0.1 eV of Gaussian smearing, from a structure that the learned potential PET-MAD had chosen and relaxed. The Fermi level and the electrostatic potential are from r²SCAN+rVV10 single points in our DFT code. The work of separation is from r²SCAN+rVV10 single points on the whole and its two parts, in our DFT code. The free sheet's HSE06 band edges, from our DFT code, with corrections for spin–orbit coupling and the k-mesh from r²SCAN+rVV10 in VASP 6.6.1 (our patched build), are placed by the electrostatic potential at the sheet's innermost atoms. The values are the cells' weighted mean. The sheet can shift the work function even of this contact's underside, so that is taken from a single point on each bare slab, with the contact's atoms left in place, in r²SCAN+rVV10 in our DFT code. The change in the vacuum level is counted from that bare underside too, so it includes any change that the sheet makes by moving the contact's top atoms.", "check_against_measurements": {"summary": "Against published spectra of 18 monolayers on clean conductors (such as those of Bruix et al.), hole barriers were 0.20 eV off (root mean square, and 0.64 at worst), and the change from one channel to another 0.13 eV off, while three monolayer transistors' electron barriers (Xing et al. and Liu et al.) were 0.16 to 0.63 eV under the calculated ones. The change from one contact to another is much less sure: in those spectra it was 0.23 eV off, no better than predicting no change (0.20), and in devices, mostly of thicker flakes that were calculated as one sheet, it was 0.34 eV off against 0.42, a gain that rests on one laboratory's series, with only 5 of 14 large calculated changes measured at half their size or more. One more measured contact gave no result, as its relaxation didn't settle. A later comparison, with one spectrum each of MoSSe, WSSe, PtTe₂, phosphorene, arsenene and PbI₂ (such as that of Sakano et al.), was worse: their hole barriers were 0.38 eV off (0.73 for phosphorene), and a change of channel 0.41 eV, against 0.73 for predicting none. Beyond those, only the dichalcogenides of Mo and W, PtSe₂, InSe and GaSe were compared. The other properties, the metallic compounds and most of the other contacts weren't.", "properties": {"electron barrier": {"bar": "missed, with an error of 0.23 eV in a change of contact in spectra, against 0.20 for predicting no change, though it met the bar in devices and, over all the spectra, for a change of channel", "least_change_taken_as_resolved": "0.45 eV"}, "hole barrier": {"bar": "missed, with an error of 0.23 eV in a change of contact in spectra, against 0.20 for predicting no change, though it met the bar in devices and, over all the spectra, for a change of channel", "least_change_taken_as_resolved": "0.45 eV"}}, "failed": {"a barrier's change between two contacts, against spectra": "an error in a change of 0.23 eV, against a bar of 0.40 and 0.20 for predicting no change, though it beat that against devices"}}, "limits": "This is an ideal, clean and static contact to an undoped sheet, unlike a metal that is evaporated straight onto one. The free sheet's edges are moved rigidly, which leaves out the contact's screening of the gap and the mixing of their states. Barriers read from transistors can be far lower. Only pure Fe, Co and Ni have spin, and no charge density wave is looked for, though a contact's free top layer can relax into one. A thin slab's work function and the change in its vacuum level swing with its thickness, and the sheet can settle differently on each slab. Here the two slabs' changes are 0.00 eV apart (0.1% of the work function).", "caution": "Some of these results are doubtful; see the notes after them.", "definitions": "The electron barrier is the sheet's conduction edge less the Fermi level, and the hole barrier the Fermi level less its valence edge. The spacing is between the two facing planes of atoms. The work of separation parts the two without letting either relax.", "free_sheet": {"structure": "1T", "lattice_A": [3.754, 3.754], "ionisation_energy_eV": 5.908, "electron_affinity_eV": 4.772}, "values": {"electron_barrier_eV": null, "hole_barrier_eV": null, "work_function_of_slab_underside_eV": 4.172, "vacuum_level_change_on_adding_sheet_eV": 0.671, "rigid_work_of_separation_J_per_m2": 0.792, "spacing_between_outer_planes_A": 2.42}, "cells": [{"contact_thickness": "6 planes", "contact_strains": [0.0395, -0.0006], "area_A2": 146.49, "weight": 0.5, "values": {"electron_barrier_eV": null, "hole_barrier_eV": null, "work_function_of_slab_underside_eV": 4.138, "vacuum_level_change_on_adding_sheet_eV": 0.673, "rigid_work_of_separation_J_per_m2": 0.841, "spacing_between_outer_planes_A": 2.403}, "largest_force_eV_per_A": 0.01, "structure_from_learned_potential": {"cell_A": [[-1.877, 9.754, 0.0], [-15.018, 0.0, 0.0], [0.0, 0.0, 26.661]], "symbols": ["Hf", "Se", "Se", "Hf", "Se", "Se", "Hf", "Se", "Se", "Hf", "Se", "Se", "Hf", "Se", "Se", "Hf", "Se", "Se", "Hf", "Se", "Se", "Hf", "Se", "Se", "Hf", "Se", "Se", "Hf", "Se", "Se", "Hf", "Se", "Se", "Hf", "Se", "Se", "Ag", "Ag", "Ag", "Ag", "Ag", "Ag", "Ag", "Ag", "Ag", "Ag", "Ag", "Ag", "Ag", "Ag", "Ag", "Ag", "Ag", "Ag", "Ag", "Ag", "Ag", "Ag", "Ag", "Ag", "Ag", "Ag", "Ag", "Ag", "Ag", "Ag", "Ag", "Ag", "Ag", "Ag", "Ag", "Ag", "Ag", "Ag", "Ag", "Ag", "Ag", "Ag", "Ag", "Ag", "Ag", "Ag", "Ag", "Ag", "Ag", "Ag", "Ag", "Ag", "Ag", "Ag", "Ag", "Ag", "Ag", "Ag", "Ag", "Ag", "Ag", "Ag", "Ag", "Ag", "Ag", "Ag", "Ag", "Ag", "Ag", "Ag", "Ag", "Ag"], "positions_A": [[-26.379, 5.301, 18.132], [-26.371, 7.477, 19.651], [-24.49, 6.387, 16.536], [-28.269, 8.545, 18.096], [-28.255, 10.709, 19.651], [-26.345, 9.647, 16.57], [-30.139, 11.789, 18.093], [-30.13, 13.958, 19.643], [-28.212, 12.887, 16.554], [-22.576, 5.32, 18.102], [-22.568, 7.477, 19.652], [-20.723, 6.391, 16.508], [-24.464, 8.557, 18.142], [-24.444, 10.736, 19.662], [-22.605, 9.632, 16.548], [-26.358, 11.806, 18.16], [-26.342, 13.996, 19.655], [-24.494, 12.882, 16.531], [-18.811, 5.302, 18.071], [-18.823, 7.46, 19.636], [-16.952, 6.379, 16.447], [-20.677, 8.567, 18.101], [-20.696, 10.735, 19.635], [-18.836, 9.63, 16.452], [-22.563, 11.828, 18.097], [-22.574, 13.99, 19.634], [-20.722, 12.888, 16.456], [-15.108, 5.286, 18.08], [-15.107, 7.456, 19.629], [-13.199, 6.379, 16.492], [-16.974, 8.546, 18.068], [-16.983, 10.709, 19.627], [-15.086, 9.642, 16.468], [-18.832, 11.803, 18.056], [-18.842, 13.959, 19.627], [-16.949, 12.894, 16.452], [0.001, -0.02, 14.066], [-1.694, 2.442, 14.092], [-5.004, 0.017, 13.99], [-3.42, 4.896, 14.079], [-6.711, 2.451, 14.016], [-10.022, -0.004, 13.993], [-5.16, 7.337, 14.02], [-8.433, 4.886, 14.048], [-11.743, 2.437, 14.009], [-10.17, 7.319, 14.024], [-13.477, 4.877, 14.047], [-15.197, 7.297, 14.054], [-12.528, -0.002, 12.687], [-14.242, 2.432, 12.687], [-2.489, 0.011, 12.688], [-0.947, 4.868, 12.676], [-4.195, 2.448, 12.692], [-7.513, 0.005, 12.678], [-2.665, 7.315, 12.679], [-5.924, 4.878, 12.686], [-9.23, 2.448, 12.684], [-7.664, 7.314, 12.679], [-10.956, 4.882, 12.689], [-12.685, 7.317, 12.685], [-10.012, 0.0, 11.226], [-11.733, 2.439, 11.226], [-15.018, 0.0, 11.226], [-13.454, 4.877, 11.226], [-1.721, 2.439, 11.226], [-5.006, 0.0, 11.226], [-15.174, 7.316, 11.226], [-3.442, 4.877, 11.226], [-6.727, 2.439, 11.226], [-5.162, 7.316, 11.226], [-8.448, 4.877, 11.226], [-10.168, 7.316, 11.226], [-7.509, 0.0, 9.801], [-9.23, 2.439, 9.801], [-12.515, 0.0, 9.801], [-10.95, 4.877, 9.801], [-14.236, 2.439, 9.801], [-2.503, 0.0, 9.801], [-12.671, 7.316, 9.801], [-15.956, 4.877, 9.801], [-4.224, 2.439, 9.801], [-2.659, 7.316, 9.801], [-5.945, 4.877, 9.801], [-7.665, 7.316, 9.801], [-5.006, 0.0, 8.306], [-6.727, 2.439, 8.306], [-10.012, 0.0, 8.306], [-8.448, 4.877, 8.306], [-11.733, 2.439, 8.306], [0.0, 0.0, 8.306], [-10.168, 7.316, 8.306], [-13.454, 4.877, 8.306], [-1.721, 2.439, 8.306], [-15.174, 7.316, 8.306], [-3.442, 4.877, 8.306], [-5.162, 7.316, 8.306], [-2.503, 0.0, 7.0], [-4.224, 2.439, 7.0], [-7.509, 0.0, 7.0], [-5.945, 4.877, 7.0], [-9.23, 2.439, 7.0], [-12.515, 0.0, 7.0], [-7.665, 7.316, 7.0], [-10.95, 4.877, 7.0], [-14.236, 2.439, 7.0], [-12.671, 7.316, 7.0], [-15.956, 4.877, 7.0], [-2.659, 7.316, 7.0]]}, "structure_after_dft": {"cell_A": [[-1.877, 9.754, 0.0], [-15.018, 0.0, 0.0], [0.0, 0.0, 26.661]], "symbols": ["Hf", "Se", "Se", "Hf", "Se", "Se", "Hf", "Se", "Se", "Hf", "Se", "Se", "Hf", "Se", "Se", "Hf", "Se", "Se", "Hf", "Se", "Se", "Hf", "Se", "Se", "Hf", "Se", "Se", "Hf", "Se", "Se", "Hf", "Se", "Se", "Hf", "Se", "Se", "Ag", "Ag", "Ag", "Ag", "Ag", "Ag", "Ag", "Ag", "Ag", "Ag", "Ag", "Ag", "Ag", "Ag", "Ag", "Ag", "Ag", "Ag", "Ag", "Ag", "Ag", "Ag", "Ag", "Ag", "Ag", "Ag", "Ag", "Ag", "Ag", "Ag", "Ag", "Ag", "Ag", "Ag", "Ag", "Ag", "Ag", "Ag", "Ag", "Ag", "Ag", "Ag", "Ag", "Ag", "Ag", "Ag", "Ag", "Ag", "Ag", "Ag", "Ag", "Ag", "Ag", "Ag", "Ag", "Ag", "Ag", "Ag", "Ag", "Ag", "Ag", "Ag", "Ag", "Ag", "Ag", "Ag", "Ag", "Ag", "Ag", "Ag", "Ag", "Ag"], "positions_A": [[-26.381, 5.302, 18.069], [-26.378, 7.476, 19.588], [-24.494, 6.388, 16.464], [-28.265, 8.55, 18.034], [-28.267, 10.71, 19.588], [-26.343, 9.649, 16.512], [-30.135, 11.794, 18.017], [-30.143, 13.966, 19.562], [-28.206, 12.887, 16.489], [-22.579, 5.309, 18.041], [-22.564, 7.475, 19.58], [-20.733, 6.386, 16.425], [-24.467, 8.55, 18.09], [-24.444, 10.733, 19.599], [-22.616, 9.632, 16.48], [-26.362, 11.803, 18.11], [-26.347, 13.998, 19.591], [-24.506, 12.881, 16.463], [-18.809, 5.295, 17.968], [-18.816, 7.462, 19.532], [-16.941, 6.386, 16.34], [-20.682, 8.557, 18.019], [-20.688, 10.739, 19.541], [-18.84, 9.635, 16.355], [-22.568, 11.82, 18.029], [-22.563, 13.997, 19.548], [-20.729, 12.886, 16.361], [-15.106, 5.291, 17.985], [-15.119, 7.459, 19.538], [-13.19, 6.382, 16.412], [-16.971, 8.552, 17.967], [-16.988, 10.713, 19.532], [-15.071, 9.648, 16.381], [-18.828, 11.802, 17.956], [-18.841, 13.966, 19.522], [-16.941, 12.891, 16.357], [-0.001, -0.028, 14.052], [-1.696, 2.434, 14.072], [-5.013, 0.0, 13.968], [-3.433, 4.882, 14.066], [-6.72, 2.444, 14.003], [-10.008, 0.005, 13.97], [-5.174, 7.321, 13.992], [-8.434, 4.887, 14.037], [-11.735, 2.452, 13.984], [-10.158, 7.322, 14.001], [-13.465, 4.896, 14.023], [-15.2, 7.298, 14.03], [-12.526, -0.003, 12.702], [-14.242, 2.436, 12.698], [-2.492, 0.009, 12.703], [-0.95, 4.864, 12.685], [-4.202, 2.447, 12.704], [-7.511, 0.007, 12.679], [-2.669, 7.306, 12.687], [-5.932, 4.871, 12.688], [-9.227, 2.457, 12.687], [-7.666, 7.306, 12.676], [-10.948, 4.886, 12.691], [-12.678, 7.319, 12.695], [-10.012, 0.0, 11.243], [-11.733, 2.439, 11.243], [-15.018, 0.0, 11.243], [-13.454, 4.877, 11.243], [-1.721, 2.439, 11.243], [-5.006, 0.0, 11.243], [-15.174, 7.316, 11.243], [-3.442, 4.877, 11.243], [-6.727, 2.439, 11.243], [-5.162, 7.316, 11.243], [-8.448, 4.877, 11.243], [-10.168, 7.316, 11.243], [-7.509, 0.0, 9.85], [-9.23, 2.439, 9.85], [-12.515, 0.0, 9.85], [-10.95, 4.877, 9.85], [-14.236, 2.439, 9.85], [-2.503, 0.0, 9.85], [-12.671, 7.316, 9.85], [-15.956, 4.877, 9.85], [-4.224, 2.439, 9.85], [-2.659, 7.316, 9.85], [-5.945, 4.877, 9.85], [-7.665, 7.316, 9.85], [-5.006, 0.0, 8.377], [-6.727, 2.439, 8.377], [-10.012, 0.0, 8.377], [-8.448, 4.877, 8.377], [-11.733, 2.439, 8.377], [0.0, 0.0, 8.377], [-10.168, 7.316, 8.377], [-13.454, 4.877, 8.377], [-1.721, 2.439, 8.377], [-15.174, 7.316, 8.377], [-3.442, 4.877, 8.377], [-5.162, 7.316, 8.377], [-2.503, 0.0, 7.082], [-4.224, 2.439, 7.082], [-7.509, 0.0, 7.082], [-5.945, 4.877, 7.082], [-9.23, 2.439, 7.082], [-12.515, 0.0, 7.082], [-7.665, 7.316, 7.082], [-10.95, 4.877, 7.082], [-14.236, 2.439, 7.082], [-12.671, 7.316, 7.082], [-15.956, 4.877, 7.082], [-2.659, 7.316, 7.082]]}}, {"contact_thickness": "7 planes", "contact_strains": [0.0395, -0.0006], "area_A2": 146.49, "weight": 0.5, "values": {"electron_barrier_eV": null, "hole_barrier_eV": null, "work_function_of_slab_underside_eV": 4.205, "vacuum_level_change_on_adding_sheet_eV": 0.669, "rigid_work_of_separation_J_per_m2": 0.743, "spacing_between_outer_planes_A": 2.436}, "largest_force_eV_per_A": 0.018, "structure_from_learned_potential": {"cell_A": [[-1.877, 9.754, 0.0], [-15.018, 0.0, 0.0], [0.0, 0.0, 28.085]], "symbols": ["Hf", "Se", "Se", "Hf", "Se", "Se", "Hf", "Se", "Se", "Hf", "Se", "Se", "Hf", "Se", "Se", "Hf", "Se", "Se", "Hf", "Se", "Se", "Hf", "Se", "Se", "Hf", "Se", "Se", "Hf", "Se", "Se", "Hf", "Se", "Se", "Hf", "Se", "Se", "Ag", "Ag", "Ag", "Ag", "Ag", "Ag", "Ag", "Ag", "Ag", "Ag", "Ag", "Ag", "Ag", "Ag", "Ag", "Ag", "Ag", "Ag", "Ag", "Ag", "Ag", "Ag", "Ag", "Ag", "Ag", "Ag", "Ag", "Ag", "Ag", "Ag", "Ag", "Ag", "Ag", "Ag", "Ag", "Ag", "Ag", "Ag", "Ag", "Ag", "Ag", "Ag", "Ag", "Ag", "Ag", "Ag", "Ag", "Ag", "Ag", "Ag", "Ag", "Ag", "Ag", "Ag", "Ag", "Ag", "Ag", "Ag", "Ag", "Ag", "Ag", "Ag", "Ag", "Ag", "Ag", "Ag", "Ag", "Ag", "Ag", "Ag", "Ag", "Ag", "Ag", "Ag", "Ag", "Ag", "Ag", "Ag", "Ag", "Ag", "Ag", "Ag", "Ag", "Ag"], "positions_A": [[-26.382, 5.299, 19.555], [-26.374, 7.476, 21.073], [-24.492, 6.386, 17.959], [-28.272, 8.544, 19.518], [-28.258, 10.707, 21.073], [-26.346, 9.646, 17.994], [-30.141, 11.787, 19.515], [-30.133, 13.956, 21.065], [-28.213, 12.885, 17.976], [-22.576, 5.319, 19.525], [-22.569, 7.476, 21.075], [-20.725, 6.39, 17.93], [-24.466, 8.556, 19.566], [-24.445, 10.736, 21.085], [-22.606, 9.63, 17.972], [-26.359, 11.804, 19.584], [-26.344, 13.996, 21.078], [-24.496, 12.88, 17.954], [-18.812, 5.3, 19.493], [-18.824, 7.458, 21.058], [-16.953, 6.377, 17.867], [-20.677, 8.566, 19.524], [-20.696, 10.735, 21.057], [-18.838, 9.628, 17.873], [-22.563, 11.827, 19.52], [-22.575, 13.989, 21.056], [-20.724, 12.886, 17.877], [-15.11, 5.285, 19.502], [-15.11, 7.454, 21.05], [-13.2, 6.378, 17.914], [-16.976, 8.544, 19.49], [-16.985, 10.707, 21.048], [-15.087, 9.641, 17.888], [-18.834, 11.801, 19.477], [-18.843, 13.957, 21.048], [-16.95, 12.893, 17.872], [0.002, -0.021, 15.494], [-1.693, 2.441, 15.521], [-5.006, 0.013, 15.418], [-3.421, 4.895, 15.507], [-6.712, 2.45, 15.445], [-10.022, -0.006, 15.421], [-5.161, 7.335, 15.446], [-8.433, 4.885, 15.477], [-11.742, 2.436, 15.436], [-10.169, 7.317, 15.452], [-13.476, 4.876, 15.476], [-15.196, 7.295, 15.484], [-12.528, -0.005, 14.116], [-14.241, 2.431, 14.116], [-2.489, 0.01, 14.118], [-0.946, 4.867, 14.104], [-4.196, 2.445, 14.122], [-7.514, 0.004, 14.106], [-2.665, 7.314, 14.107], [-5.925, 4.876, 14.113], [-9.23, 2.447, 14.11], [-7.665, 7.311, 14.105], [-10.956, 4.881, 14.116], [-12.685, 7.315, 14.114], [-10.012, 0.0, 12.662], [-11.733, 2.439, 12.662], [-15.018, 0.0, 12.662], [-13.454, 4.877, 12.662], [-1.721, 2.439, 12.662], [-5.006, 0.0, 12.662], [-15.174, 7.316, 12.662], [-3.442, 4.877, 12.662], [-6.727, 2.439, 12.662], [-5.162, 7.316, 12.662], [-8.448, 4.877, 12.662], [-10.168, 7.316, 12.662], [-7.509, 0.0, 11.203], [-9.23, 2.439, 11.203], [-12.515, 0.0, 11.203], [-10.95, 4.877, 11.203], [-14.236, 2.439, 11.203], [-2.503, 0.0, 11.203], [-12.671, 7.316, 11.203], [-15.956, 4.877, 11.203], [-4.224, 2.439, 11.203], [-2.659, 7.316, 11.203], [-5.945, 4.877, 11.203], [-7.665, 7.316, 11.203], [-5.006, 0.0, 9.806], [-6.727, 2.439, 9.806], [-10.012, 0.0, 9.806], [-8.448, 4.877, 9.806], [-11.733, 2.439, 9.806], [0.0, 0.0, 9.806], [-10.168, 7.316, 9.806], [-13.454, 4.877, 9.806], [-1.721, 2.439, 9.806], [-15.174, 7.316, 9.806], [-3.442, 4.877, 9.806], [-5.162, 7.316, 9.806], [-2.503, 0.0, 8.283], [-4.224, 2.439, 8.283], [-7.509, 0.0, 8.283], [-5.945, 4.877, 8.283], [-9.23, 2.439, 8.283], [-12.515, 0.0, 8.283], [-7.665, 7.316, 8.283], [-10.95, 4.877, 8.283], [-14.236, 2.439, 8.283], [-12.671, 7.316, 8.283], [-15.956, 4.877, 8.283], [-2.659, 7.316, 8.283], [0.0, 0.0, 7.0], [-1.721, 2.439, 7.0], [-5.006, 0.0, 7.0], [-3.442, 4.877, 7.0], [-6.727, 2.439, 7.0], [-10.012, 0.0, 7.0], [-5.162, 7.316, 7.0], [-8.448, 4.877, 7.0], [-11.733, 2.439, 7.0], [-10.168, 7.316, 7.0], [-13.454, 4.877, 7.0], [-15.174, 7.316, 7.0]]}, "structure_after_dft": {"cell_A": [[-1.877, 9.754, 0.0], [-15.018, 0.0, 0.0], [0.0, 0.0, 28.085]], "symbols": ["Hf", "Se", "Se", "Hf", "Se", "Se", "Hf", "Se", "Se", "Hf", "Se", "Se", "Hf", "Se", "Se", "Hf", "Se", "Se", "Hf", "Se", "Se", "Hf", "Se", "Se", "Hf", "Se", "Se", "Hf", "Se", "Se", "Hf", "Se", "Se", "Hf", "Se", "Se", "Ag", "Ag", "Ag", "Ag", "Ag", "Ag", "Ag", "Ag", "Ag", "Ag", "Ag", "Ag", "Ag", "Ag", "Ag", "Ag", "Ag", "Ag", "Ag", "Ag", "Ag", "Ag", "Ag", "Ag", "Ag", "Ag", "Ag", "Ag", "Ag", "Ag", "Ag", "Ag", "Ag", "Ag", "Ag", "Ag", "Ag", "Ag", "Ag", "Ag", "Ag", "Ag", "Ag", "Ag", "Ag", "Ag", "Ag", "Ag", "Ag", "Ag", "Ag", "Ag", "Ag", "Ag", "Ag", "Ag", "Ag", "Ag", "Ag", "Ag", "Ag", "Ag", "Ag", "Ag", "Ag", "Ag", "Ag", "Ag", "Ag", "Ag", "Ag", "Ag", "Ag", "Ag", "Ag", "Ag", "Ag", "Ag", "Ag", "Ag", "Ag", "Ag", "Ag", "Ag"], "positions_A": [[-26.376, 5.302, 19.519], [-26.372, 7.472, 21.045], [-24.495, 6.39, 17.915], [-28.262, 8.552, 19.486], [-28.26, 10.707, 21.044], [-26.344, 9.65, 17.962], [-30.136, 11.798, 19.473], [-30.135, 13.964, 21.02], [-28.208, 12.887, 17.943], [-22.582, 5.312, 19.491], [-22.568, 7.471, 21.038], [-20.731, 6.386, 17.882], [-24.471, 8.556, 19.538], [-24.445, 10.731, 21.058], [-22.615, 9.631, 17.934], [-26.361, 11.804, 19.557], [-26.341, 13.994, 21.048], [-24.504, 12.88, 17.916], [-18.817, 5.297, 19.432], [-18.819, 7.459, 20.996], [-16.947, 6.382, 17.812], [-20.691, 8.556, 19.477], [-20.691, 10.732, 21.007], [-18.844, 9.63, 17.827], [-22.572, 11.817, 19.484], [-22.569, 13.991, 21.007], [-20.73, 12.882, 17.83], [-15.109, 5.292, 19.445], [-15.111, 7.456, 20.999], [-13.194, 6.379, 17.874], [-16.975, 8.552, 19.432], [-16.982, 10.71, 20.996], [-15.078, 9.644, 17.848], [-18.835, 11.8, 19.422], [-18.841, 13.963, 20.986], [-16.948, 12.886, 17.826], [-0.001, -0.028, 15.48], [-1.694, 2.43, 15.498], [-5.016, -0.0, 15.401], [-3.431, 4.88, 15.491], [-6.723, 2.442, 15.434], [-10.009, 0.003, 15.402], [-5.174, 7.322, 15.426], [-8.433, 4.884, 15.458], [-11.734, 2.454, 15.417], [-10.155, 7.319, 15.429], [-13.465, 4.901, 15.454], [-15.203, 7.299, 15.452], [-12.526, -0.0, 14.104], [-14.24, 2.436, 14.103], [-2.494, 0.009, 14.108], [-0.948, 4.862, 14.088], [-4.203, 2.443, 14.11], [-7.511, 0.004, 14.08], [-2.673, 7.308, 14.09], [-5.931, 4.868, 14.089], [-9.227, 2.451, 14.086], [-7.664, 7.306, 14.072], [-10.95, 4.885, 14.088], [-12.678, 7.321, 14.094], [-10.012, 0.0, 12.665], [-11.733, 2.439, 12.665], [-15.018, 0.0, 12.665], [-13.454, 4.877, 12.665], [-1.721, 2.439, 12.665], [-5.006, 0.0, 12.665], [-15.174, 7.316, 12.665], [-3.442, 4.877, 12.665], [-6.727, 2.439, 12.665], [-5.162, 7.316, 12.665], [-8.448, 4.877, 12.665], [-10.168, 7.316, 12.665], [-7.509, 0.0, 11.22], [-9.23, 2.439, 11.22], [-12.515, 0.0, 11.22], [-10.95, 4.877, 11.22], [-14.236, 2.439, 11.22], [-2.503, 0.0, 11.22], [-12.671, 7.316, 11.22], [-15.956, 4.877, 11.22], [-4.224, 2.439, 11.22], [-2.659, 7.316, 11.22], [-5.945, 4.877, 11.22], [-7.665, 7.316, 11.22], [-5.006, 0.0, 9.838], [-6.727, 2.439, 9.838], [-10.012, 0.0, 9.838], [-8.448, 4.877, 9.838], [-11.733, 2.439, 9.838], [0.0, 0.0, 9.838], [-10.168, 7.316, 9.838], [-13.454, 4.877, 9.838], [-1.721, 2.439, 9.838], [-15.174, 7.316, 9.838], [-3.442, 4.877, 9.838], [-5.162, 7.316, 9.838], [-2.503, 0.0, 8.335], [-4.224, 2.439, 8.335], [-7.509, 0.0, 8.335], [-5.945, 4.877, 8.335], [-9.23, 2.439, 8.335], [-12.515, 0.0, 8.335], [-7.665, 7.316, 8.335], [-10.95, 4.877, 8.335], [-14.236, 2.439, 8.335], [-12.671, 7.316, 8.335], [-15.956, 4.877, 8.335], [-2.659, 7.316, 8.335], [0.0, 0.0, 7.05], [-1.721, 2.439, 7.05], [-5.006, 0.0, 7.05], [-3.442, 4.877, 7.05], [-6.727, 2.439, 7.05], [-10.012, 0.0, 7.05], [-5.162, 7.316, 7.05], [-8.448, 4.877, 7.05], [-11.733, 2.439, 7.05], [-10.168, 7.316, 7.05], [-13.454, 4.877, 7.05], [-15.174, 7.316, 7.05]]}}], "notes_on_the_results": {"why_null": "Values of electron_barrier_eV and hole_barrier_eV that aren't known to be sound are left out.", "notes": ["some of the sheet's atoms lie about a bond's length from the contact's, so mixed states may lie in its gap"]}, "run_times": ["starting structure from the learned potential PET-MAD, 2 runs (108 to 120 atoms): 36 to 39 s each on 16 vCPUs (AMD EPYC).", "r²SCAN+rVV10 relaxation in our DFT code, 2 runs (108 to 120 atoms): 335 to 1,170 s each on 60 vCPUs (AMD EPYC).", "r²SCAN+rVV10 single point in our DFT code, 2 runs (108 to 120 atoms): 220 to 331 s each on 60 vCPUs (AMD EPYC).", "r²SCAN+rVV10 single points on the whole and its two parts in our DFT code, 2 runs (108 to 120 atoms): 266 to 554 s each on 60 vCPUs (AMD EPYC, Intel Xeon).", "single point in r²SCAN+rVV10, in our DFT code, 2 runs (72 to 84 atoms): 119 to 238 s each on 16 vCPUs (AMD EPYC, Intel Xeon)."]}